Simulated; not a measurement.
{"series": "CCH2CH2CCCH2CHC* + O* → CCH2CH2CCCHCHC* + OH*, on the clean faces of conductors", "what_changes": "the face", "about": "These values are gathered from the members' own records, and the series may have further members that aren't given here. A pair of members is compared in the methods that have both. The methods disagree on it if two put it in opposite orders, each by more than any stated margin, and it's otherwise too close to tell if one is within that margin. Signs are counted likewise. A percentage is null where the mean size is within the margin. Agreement between methods doesn't show that they're right.", "quantities": [{"quantity": "the reaction's energy, in eV", "methods_and_checks": ["Plane-wave PAW DFT. rev-vdW-DF2 made the structures and vibrations, from starts that learned potentials proposed, and r²SCAN+rVV10, optB88-vdW and RPBE are single points on those structures. optB88-vdW is close kin to rev-vdW-DF2, so their agreement shows little, and RPBE has no dispersion, so it binds large fragments too weakly. A star marks what is adsorbed. Each fragment is alone in its cell on a clean face, where a film that grows is crowded and rough. Energies are electronic, with no zero-point energy unless they say so. Against 9 binding energies of H, O and small molecules on Ru, Rh and Ir, derived from measurements, the mean absolute error was 0.33 eV (29% of the mean size) in rev-vdW-DF2, 0.49 (43%) in r²SCAN+rVV10, 0.33 (29%) in optB88-vdW and 0.29 (25%) in RPBE. In rev-vdW-DF2, all of them were too strong. RPBE's error is mostly that of NH₃ and two alkanes, which it binds too weakly or not at all. In rev-vdW-DF2, 7 differences between them of over 0.2 eV (0.61 on average) were 25% off, and 100% had the right sign. So rev-vdW-DF2 missed our pass mark (0.2 eV and 25%, with differences under 50% off and 85% right in sign). Trends between faces are barely tested. No measured case had a halogen, a precursor or a large ligand, or was on Mo or a compound."], "members": [{"member": "Ir(111)", "rev-vdW-DF2": 0.32, "r²SCAN+rVV10": 0.4, "optB88-vdW": 0.27, "RPBE": 0.22}, {"member": "Ru(0001)", "rev-vdW-DF2": 0.57, "r²SCAN+rVV10": 0.59, "optB88-vdW": 0.64, "RPBE": 0.65}], "agreement": {"margin": 0.05, "all methods but RPBE": {"on_each_member's_sign": {"agree": 2, "disagree": 0}, "on_each_pair's_order": {"agree": 1, "disagree": 0}}, "all methods": {"on_each_member's_sign": {"agree": 2, "disagree": 0}, "on_each_pair's_order": {"agree": 1, "disagree": 0}}, "r²SCAN+rVV10 against rev-vdW-DF2": {"on_each_member's_sign": {"agree": 2, "disagree": 0}, "on_each_pair's_order": {"agree": 1, "disagree": 0}, "mean_difference": 0.05, "mean_absolute_difference_as_percent_of_the_mean_size": 11.2, "mean_absolute_difference_in_changes_between_members_as_percent_of_their_mean_size": 24.0}, "optB88-vdW against rev-vdW-DF2": {"on_each_member's_sign": {"agree": 2, "disagree": 0}, "on_each_pair's_order": {"agree": 1, "disagree": 0}, "mean_difference": 0.01, "mean_absolute_difference_as_percent_of_the_mean_size": 13.5, "mean_absolute_difference_in_changes_between_members_as_percent_of_their_mean_size": 48.0}, "RPBE against rev-vdW-DF2": {"on_each_member's_sign": {"agree": 2, "disagree": 0}, "on_each_pair's_order": {"agree": 1, "disagree": 0}, "mean_difference": -0.01, "mean_absolute_difference_as_percent_of_the_mean_size": 20.2, "mean_absolute_difference_in_changes_between_members_as_percent_of_their_mean_size": 72.0}}}, {"quantity": "the barrier, as the rise from the reactants to the highest of them, the top and the products, in eV", "methods_and_checks": ["Plane-wave PAW DFT. rev-vdW-DF2 made the structures and vibrations, from starts that learned potentials proposed, and r²SCAN+rVV10, optB88-vdW and RPBE are single points on those structures. optB88-vdW is close kin to rev-vdW-DF2, so their agreement shows little, and RPBE has no dispersion, so it binds large fragments too weakly. A star marks what is adsorbed. Each fragment is alone in its cell on a clean face, where a film that grows is crowded and rough. Energies are electronic, with no zero-point energy unless they say so. Against 15 barriers of small molecules on Ru, Rh, Ir and NiAl, derived from measurements (three are those of functionals that match molecular beams, one of them RPBE), the mean absolute error was 0.41 eV (46% of the mean size) in rev-vdW-DF2, 0.50 (55%) in r²SCAN+rVV10, 0.35 (39%) in optB88-vdW and 0.16 (18%) in RPBE. On average rev-vdW-DF2 put the 7 from the gas 0.56 eV (77%) too low, the 5 splittings on the surface 0.29 eV (31%) too low and the 3 recombinations 0.28 eV (22%) too high. In rev-vdW-DF2, 29 differences between them of over 0.2 eV (0.87 on average) were 58% off, and 86% had the right sign. So rev-vdW-DF2 missed our pass mark (0.2 eV and 25%, with differences under 50% off and 85% right in sign). RPBE met it. Trends between faces are barely tested. No measured case had a halogen, a precursor or a large ligand, or was on Mo or a silicide."], "members": [{"member": "Ir(111)", "rev-vdW-DF2": 1.47, "r²SCAN+rVV10": 1.64, "optB88-vdW": 1.48, "RPBE": 1.45}, {"member": "Ru(0001)", "rev-vdW-DF2": 1.58, "r²SCAN+rVV10": 1.74, "optB88-vdW": 1.62, "RPBE": 1.7}], "agreement": {"margin": 0.05, "all methods but RPBE": {"on_each_member's_sign": {"agree": 2, "disagree": 0}, "on_each_pair's_order": {"agree": 1, "disagree": 0}}, "all methods": {"on_each_member's_sign": {"agree": 2, "disagree": 0}, "on_each_pair's_order": {"agree": 1, "disagree": 0}}, "r²SCAN+rVV10 against rev-vdW-DF2": {"on_each_member's_sign": {"agree": 2, "disagree": 0}, "on_each_pair's_order": {"agree": 1, "disagree": 0}, "mean_difference": 0.165, "mean_absolute_difference_as_percent_of_the_mean_size": 10.8, "mean_absolute_difference_in_changes_between_members_as_percent_of_their_mean_size": 9.1}, "optB88-vdW against rev-vdW-DF2": {"on_each_member's_sign": {"agree": 2, "disagree": 0}, "on_each_pair's_order": {"agree": 1, "disagree": 0}, "mean_difference": 0.025, "mean_absolute_difference_as_percent_of_the_mean_size": 1.6, "mean_absolute_difference_in_changes_between_members_as_percent_of_their_mean_size": 27.3}, "RPBE against rev-vdW-DF2": {"on_each_member's_sign": {"agree": 2, "disagree": 0}, "on_each_pair's_order": {"agree": 1, "disagree": 0}, "mean_difference": 0.05, "mean_absolute_difference_as_percent_of_the_mean_size": 4.6, "mean_absolute_difference_in_changes_between_members_as_percent_of_their_mean_size": 127.3}}}]}